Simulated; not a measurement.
{"formula": "SrNiGeN", "space_group": "P4/nmm", "property": "Bader charges", "method": {"name": "r²SCAN, with Bader's analysis of the density", "program": "our DFT code", "known_error": "In our tests on over 100 crystals, our DFT code's and VASP's mean charges of an element differed by 0.01 e in the median, and by about 0.3 e at most, in perchlorates, where our DFT code's match a calculation with all the electrons."}, "notes": ["A Bader charge is not an oxidation state: in a salt it's usually smaller, and in an alloy it also counts how the atoms share the space.", "Our own script averages the atoms' charges, and gives any maximum of the density on a bond between two like atoms of a non-metal or metalloid to those atoms.", "Electrons between the atoms, as in an electride, count as an atom's unless the density has a maximum there."], "values": {"mean_charges_e": {"Sr": 1.48, "Ni": -0.18, "Ge": 0.41, "N": -1.7}, "mean_basin_volumes_Å3": {"Sr": 17.1, "Ni": 14.6, "Ge": 16.1, "N": 17.3}}, "structure": {"origin_choice": 2, "cell": {"a": 3.791, "c": 9.059}, "sites": [["Sr", "2c", 0.25, 0.25, 0.359], ["Ni", "2a", 0.75, 0.25, 0], ["Ge", "2c", 0.25, 0.25, 0.8437], ["N", "2c", 0.25, 0.25, 0.6437]], "relaxed_in": "r²SCAN", "starting_structure": "a calculated one from the Alexandria database"}, "ground_state": {"method": "r²SCAN", "program": "our DFT code", "energy_above_hull_meV_per_atom": 0, "magnetic_order": "none"}, "run_times": {"this_property": ["Our DFT code, r²SCAN single point with Bader charges (8 atoms, 648 k-points): 12 s on 4 vCPUs (AMD EPYC)."]}}